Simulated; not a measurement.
{"series": "recombinative desorption, as the reaction changes (crystal: Si; face: (001)-2×1; cover of the other sites: none; site: neighbouring atoms of two dimers in one row; site's atoms: Si and Sn)", "what_changes": "the reaction", "about": "These values are gathered from the members' own records, and the series may have further members that aren't given here. A pair of members is compared in the methods that have both. The methods disagree on it if two put it in opposite orders, each by more than any stated margin, and it's otherwise too close to tell if one is within that margin. Signs are counted likewise. A percentage is null where the mean size is within the margin. Agreement between methods doesn't show that they're right.", "quantities": [{"quantity": "the barrier from the lowest earlier minimum on the surface to the saddle, in eV", "methods_and_checks": ["Plane-wave PAW DFT on slabs in the DFT code, with no zero-point terms. A learned potential proposed the structures, r²SCAN+rVV10 converged them, and any other method is a single point on those. This sort of step missed our check against measurements. Against 6 measured barriers to the desorption of H₂ from Si, Ge and diamond, and of HCl and HBr from Ge, with zero-point terms added and the lowest of our mechanisms for each, r²SCAN+rVV10 was off by 0.33 eV on average (15% of their mean size), and too high in 4. On the same structures the error was 0.34 eV (15%) in HSE06-D3(BJ), 0.43 eV (19%) in rev-vdW-DF2, 0.49 eV (21%) in RPBE. Of 8 differences over 0.3 eV between those cases, r²SCAN+rVV10 had the right sign in 8, and was off by 0.63 eV (39%) on average. Most of the references rest on desorption peaks with an assumed prefactor, and are uncertain by about 15%. The largest misses, on diamond, are each for one mechanism. RPBE has no dispersion term, so can put a state that dispersion binds, as it does a large adsorbed molecule, far too high. The methods' agreement is therefore also counted without it."], "members": [{"member": "Cl* + H* → HCl(g), at neighbouring atoms of two dimers in one row (Si–Cl and Sn–H)", "note": "Its own record lists a doubt. Its saddle is very loose, or another motion's.", "r²SCAN+rVV10": 1.87, "HSE06-D3(BJ)": 1.75, "rev-vdW-DF2": 1.38, "RPBE": 1.42}, {"member": "H* + H* → H₂(g), at neighbouring atoms of two dimers in one row (Si–H and Sn–H)", "note": "Its own record lists a doubt.", "r²SCAN+rVV10": 1.54, "HSE06-D3(BJ)": 1.58, "rev-vdW-DF2": 1.15, "RPBE": 1.19}], "agreement": {"margin": 0.03, "all methods but RPBE": {"on_each_member's_sign": {"agree": 2, "disagree": 0}, "on_each_pair's_order": {"agree": 1, "disagree": 0}}, "all methods": {"on_each_member's_sign": {"agree": 2, "disagree": 0}, "on_each_pair's_order": {"agree": 1, "disagree": 0}}, "HSE06-D3(BJ) against r²SCAN+rVV10": {"on_each_member's_sign": {"agree": 2, "disagree": 0}, "on_each_pair's_order": {"agree": 1, "disagree": 0}, "mean_difference": -0.04, "mean_absolute_difference_as_percent_of_the_mean_size": 4.7, "mean_absolute_difference_in_changes_between_members_as_percent_of_their_mean_size": 48.5}, "rev-vdW-DF2 against r²SCAN+rVV10": {"on_each_member's_sign": {"agree": 2, "disagree": 0}, "on_each_pair's_order": {"agree": 1, "disagree": 0}, "mean_difference": -0.44, "mean_absolute_difference_as_percent_of_the_mean_size": 25.8, "mean_absolute_difference_in_changes_between_members_as_percent_of_their_mean_size": 30.3}, "RPBE against r²SCAN+rVV10": {"on_each_member's_sign": {"agree": 2, "disagree": 0}, "on_each_pair's_order": {"agree": 1, "disagree": 0}, "mean_difference": -0.4, "mean_absolute_difference_as_percent_of_the_mean_size": 23.5, "mean_absolute_difference_in_changes_between_members_as_percent_of_their_mean_size": 30.3}}}, {"quantity": "the largest rise on the whole way from the reactants to the products, any desorption included, in eV", "methods_and_checks": ["Plane-wave PAW DFT on slabs in the DFT code, with no zero-point terms. A learned potential proposed the structures, r²SCAN+rVV10 converged them, and any other method is a single point on those. This sort of step missed our check against measurements. Against 6 measured barriers to the desorption of H₂ from Si, Ge and diamond, and of HCl and HBr from Ge, with zero-point terms added and the lowest of our mechanisms for each, r²SCAN+rVV10 was off by 0.33 eV on average (15% of their mean size), and too high in 4. On the same structures the error was 0.34 eV (15%) in HSE06-D3(BJ), 0.43 eV (19%) in rev-vdW-DF2, 0.49 eV (21%) in RPBE. Of 8 differences over 0.3 eV between those cases, r²SCAN+rVV10 had the right sign in 8, and was off by 0.63 eV (39%) on average. Most of the references rest on desorption peaks with an assumed prefactor, and are uncertain by about 15%. The largest misses, on diamond, are each for one mechanism. RPBE has no dispersion term, so can put a state that dispersion binds, as it does a large adsorbed molecule, far too high. The methods' agreement is therefore also counted without it."], "members": [{"member": "Cl* + H* → HCl(g), at neighbouring atoms of two dimers in one row (Si–Cl and Sn–H)", "note": "Its own record lists a doubt.", "r²SCAN+rVV10": 1.93, "HSE06-D3(BJ)": 1.83, "rev-vdW-DF2": 1.44, "RPBE": 1.44}, {"member": "H* + H* → H₂(g), at neighbouring atoms of two dimers in one row (Si–H and Sn–H)", "note": "Its own record lists a doubt.", "r²SCAN+rVV10": 1.54, "HSE06-D3(BJ)": 1.58, "rev-vdW-DF2": 1.15, "RPBE": 1.19}], "agreement": {"margin": 0.03, "all methods but RPBE": {"on_each_member's_sign": {"agree": 2, "disagree": 0}, "on_each_pair's_order": {"agree": 1, "disagree": 0}}, "all methods": {"on_each_member's_sign": {"agree": 2, "disagree": 0}, "on_each_pair's_order": {"agree": 1, "disagree": 0}}, "HSE06-D3(BJ) against r²SCAN+rVV10": {"on_each_member's_sign": {"agree": 2, "disagree": 0}, "on_each_pair's_order": {"agree": 1, "disagree": 0}, "mean_difference": -0.03, "mean_absolute_difference_as_percent_of_the_mean_size": 4.0, "mean_absolute_difference_in_changes_between_members_as_percent_of_their_mean_size": 35.9}, "rev-vdW-DF2 against r²SCAN+rVV10": {"on_each_member's_sign": {"agree": 2, "disagree": 0}, "on_each_pair's_order": {"agree": 1, "disagree": 0}, "mean_difference": -0.44, "mean_absolute_difference_as_percent_of_the_mean_size": 25.4, "mean_absolute_difference_in_changes_between_members_as_percent_of_their_mean_size": 25.6}, "RPBE against r²SCAN+rVV10": {"on_each_member's_sign": {"agree": 2, "disagree": 0}, "on_each_pair's_order": {"agree": 1, "disagree": 0}, "mean_difference": -0.42, "mean_absolute_difference_as_percent_of_the_mean_size": 24.2, "mean_absolute_difference_in_changes_between_members_as_percent_of_their_mean_size": 35.9}}}, {"quantity": "the reaction energy, in eV", "methods_and_checks": ["Plane-wave PAW DFT on slabs in the DFT code, with no zero-point terms. A learned potential proposed the structures, r²SCAN+rVV10 converged them, and any other method is a single point on those. This sort of step missed our check against measurements. Against 6 measured barriers to the desorption of H₂ from Si, Ge and diamond, and of HCl and HBr from Ge, with zero-point terms added and the lowest of our mechanisms for each, r²SCAN+rVV10 was off by 0.33 eV on average (15% of their mean size), and too high in 4. On the same structures the error was 0.34 eV (15%) in HSE06-D3(BJ), 0.43 eV (19%) in rev-vdW-DF2, 0.49 eV (21%) in RPBE. Of 8 differences over 0.3 eV between those cases, r²SCAN+rVV10 had the right sign in 8, and was off by 0.63 eV (39%) on average. Most of the references rest on desorption peaks with an assumed prefactor, and are uncertain by about 15%. The largest misses, on diamond, are each for one mechanism. RPBE has no dispersion term, so can put a state that dispersion binds, as it does a large adsorbed molecule, far too high. The methods' agreement is therefore also counted without it."], "members": [{"member": "Cl* + H* → HCl(g), at neighbouring atoms of two dimers in one row (Si–Cl and Sn–H)", "note": "Its own record lists a doubt.", "r²SCAN+rVV10": 1.93, "HSE06-D3(BJ)": 1.83, "rev-vdW-DF2": 1.44, "RPBE": 1.11}, {"member": "H* + H* → H₂(g), at neighbouring atoms of two dimers in one row (Si–H and Sn–H)", "note": "Its own record lists a doubt.", "r²SCAN+rVV10": 1.09, "HSE06-D3(BJ)": 1.02, "rev-vdW-DF2": 0.59, "RPBE": 0.45}], "agreement": {"margin": 0.03, "all methods but RPBE": {"on_each_member's_sign": {"agree": 2, "disagree": 0}, "on_each_pair's_order": {"agree": 1, "disagree": 0}}, "all methods": {"on_each_member's_sign": {"agree": 2, "disagree": 0}, "on_each_pair's_order": {"agree": 1, "disagree": 0}}, "HSE06-D3(BJ) against r²SCAN+rVV10": {"on_each_member's_sign": {"agree": 2, "disagree": 0}, "on_each_pair's_order": {"agree": 1, "disagree": 0}, "mean_difference": -0.085, "mean_absolute_difference_as_percent_of_the_mean_size": 5.6, "mean_absolute_difference_in_changes_between_members_as_percent_of_their_mean_size": 3.6}, "rev-vdW-DF2 against r²SCAN+rVV10": {"on_each_member's_sign": {"agree": 2, "disagree": 0}, "on_each_pair's_order": {"agree": 1, "disagree": 0}, "mean_difference": -0.495, "mean_absolute_difference_as_percent_of_the_mean_size": 32.8, "mean_absolute_difference_in_changes_between_members_as_percent_of_their_mean_size": 1.2}, "RPBE against r²SCAN+rVV10": {"on_each_member's_sign": {"agree": 2, "disagree": 0}, "on_each_pair's_order": {"agree": 1, "disagree": 0}, "mean_difference": -0.73, "mean_absolute_difference_as_percent_of_the_mean_size": 48.3, "mean_absolute_difference_in_changes_between_members_as_percent_of_their_mean_size": 21.4}}}]}